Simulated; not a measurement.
{"formula": "La4Ni3Pb4", "space_group": "R3", "property": "electric field gradients and quadrupole couplings", "method": {"name": "r²SCAN", "program": "our DFT code", "known_error": "In our tests on 74 crystals, 83 quadrupole couplings of various elements lay typically 10% from the measured ones, and within 25% four times in five, though small ones can be far off."}, "notes": ["The gradients are for atoms at rest. Vzz is the tensor's principal value of largest size. A coupling is the size of eQVzz/h, for the isotope's tabulated quadrupole moment Q (Stone, IAEA, INDC(NDS)-0833, 2021). A site's number counts its element's sites in the structure's order.", "Spin–orbit coupling is left out, which can move the gradients at and beside Pb. In our tests it moved some heavy elements' by next to nothing, and Bi's in Bi₂Se₃ by over half.", "The gradient at Ni is less sure than the known error says. In our repeats of gradients over 0.3 × 10²¹ V/m² that passed our other checks, our DFT code's and VASP's sizes differed by over a quarter at 17 of 48 sites of Ni and 12 of 44 of Ir, against 4% of all others.", "We haven't compared a gradient at Pb1 and Pb2 with measurement, so the known error doesn't cover it."], "caution": "Some of these results are doubtful; see the notes after them.", "values": {"sites": {"La1": {"Vzz_1e21_V_per_m2": -9.43, "asymmetry": 0.0, "Vzz_axis": "along c", "isotope": "139La", "quadrupole_coupling_size_MHz": 47.0, "highest_NQR_line_MHz": 10.1}, "La2": {"Vzz_1e21_V_per_m2": -9.0, "asymmetry": 0.75, "Vzz_axis": "at 76° to its shortest bond (to Ni)", "isotope": "139La", "quadrupole_coupling_size_MHz": 44.9, "highest_NQR_line_MHz": 9.03}, "Ni": {"Vzz_1e21_V_per_m2": 5.66, "asymmetry": 0.25, "isotope": "61Ni", "quadrupole_coupling_size_MHz": 22.2, "highest_NQR_line_MHz": 11.2}, "Pb1": {"Vzz_1e21_V_per_m2": -49.2, "asymmetry": 0.0}, "Pb2": {"Vzz_1e21_V_per_m2": -44.0, "asymmetry": 0.22}}}, "structure": {"cell": {"a": 9.849, "c": 10.408}, "sites": [["La", "3a", 0, 0, 0], ["La", "9b", 0.0098, 0.7586, 0.5496], ["Ni", "9b", 0.0318, 0.1567, 0.742], ["Pb", "3a", 0, 0, 0.3278], ["Pb", "9b", 0.0633, 0.347, 0.9433]], "relaxed_in": "r²SCAN", "starting_structure": "a calculated one from the Materials Project"}, "ground_state": {"method": "r²SCAN", "program": "our DFT code", "energy_above_hull_meV_per_atom": 205, "magnetic_order": "none"}, "notes_on_the_results": {"notes": ["At Ni, Pb1 and Pb2, a coarser mesh of k-points may change the gradient by up to a quarter, or by 0.04 × 10²¹ V/m² where it is small."]}, "run_times": {"this_property": ["Our DFT code, r²SCAN single point with electric field gradients, 2 runs (11 atoms): 26 s (320 k-points) and 48 s (648 k-points) on 16 vCPUs (AMD EPYC)."]}}